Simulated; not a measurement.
{"step": "cyclo[C(O)CCHCHCHCH]* + O* → cyclo[C(O)CCCHCHCH]* + OH*", "face": "Ir(100)", "about": "Part of a network of reactions for the thermal atomic layer deposition of Ir on itself. The slab was cut from the crystal at rev-vdW-DF2's lattice (a = 3.859 Å), and is 7.7 Å thick, with its lowest 60% of atoms held. In rev-vdW-DF2 its surface energy is 22% above that of the lowest face that was tried, (111). In rev-vdW-DF2's tests of this slab with Cl, CO and an adatom, a finer k-mesh than the energies' moved an energy of adsorption by up to 0.009 eV (0.5%), a wider cell (where the site was the same) by 0.02 eV (0.9%), and more held layers by 0.06 eV (3.3%), where the percentages are of those energies' mean size. This face is as it was cut. A real clean Ir(100) takes on a denser, nearly hexagonal top layer, which many adsorbates undo, and which wasn't calculated.", "method": "Plane-wave PAW DFT in our DFT code. rev-vdW-DF2 made the structures and vibrations, from starts that learned potentials proposed, and r²SCAN+rVV10, optB88-vdW and RPBE are single points on those structures. optB88-vdW is close kin to rev-vdW-DF2, so their agreement shows little, and RPBE has no dispersion, so it binds large fragments too weakly. A star marks what is adsorbed. Each fragment is alone in its cell on a clean face, where a film that grows is crowded and rough. Energies are electronic, with no zero-point energy unless they say so. The slab is Ir80, with its lowest 48 atoms held, in a cell of 1.19 nm² by 25 Å, with a dipole correction. Its k-mesh is 2×2 shifted for structures and 3×3 shifted for energies, which are extrapolated from a Gaussian smearing of 0.2 eV. Each energy had a search for lower electronic states. rev-vdW-DF2's also tested for a magnet, and the other methods have spin only where it found one. Wavenumbers are with the slab held still, so by the reduced mass the stretch of a bond to one of its atoms is too low, by up to about half where that atom is much the lighter. Reactants and products are each at their lowest found, and apart, from runs that aren't among those timed here. Atoms count as bonded within 1.22 times the sum of their covalent radii plus 0.1 Å, and hollows of different stacking aren't told apart.", "search": "The learned potential PET-MAD began 18 scans and 40 guesses with the bonds half made, and refined the lowest, which it also tried at 24 other places. Another learned potential climbed from 32 copies of the lowest tops. DFT tried 3 of the lowest paths, and a lower one may exist. Moves between sites and conformers are taken to be faster than the step. One calculator jumped between all these structures, which is the likely cause of any warning on its trajectory's energy.", "known_errors": ["Against 15 barriers of small molecules on Ru, Rh, Ir and NiAl, derived from measurements (three are those of functionals that match molecular beams, one of them RPBE), the mean absolute error was 0.41 eV (46% of the mean size) in rev-vdW-DF2, 0.50 (55%) in r²SCAN+rVV10, 0.35 (39%) in optB88-vdW and 0.16 (18%) in RPBE. On average rev-vdW-DF2 put the 7 from the gas 0.56 eV (77%) too low, the 5 splittings on the surface 0.29 eV (31%) too low and the 3 recombinations 0.28 eV (22%) too high. In rev-vdW-DF2, 29 differences between them of over 0.2 eV (0.87 on average) were 58% off, and 86% had the right sign. So rev-vdW-DF2 missed our pass mark (0.2 eV and 25%, with differences under 50% off and 85% right in sign). RPBE met it. Trends between faces are barely tested. No measured case had a halogen, a precursor or a large ligand, or was on Mo or a silicide.", "A random 162 steps were searched again on PET-MAD alone, about three times as hard and from another seed. In rev-vdW-DF2 its top was over 0.1 eV lower (about 14% of a typical barrier) in 24, and that much higher in 11. Only 10 of the lower ones were converged saddles that lead to the products, and those were at most 0.5 eV lower.", "As a test of the program alone, VASP made r²SCAN+rVV10 single points on the same structures for 1099 steps of smaller fragments without spin. Its barriers differed from our DFT code's by a mean 0.004 eV (0.6% of their mean size), and by at most 0.03."], "outcome": "The top is a saddle that was converged on DFT's forces, with a negative curvature along its mode. DFT relaxations from its two sides gave the structures before and after it. Those could stop at 0.05 eV/Å, so either may be a shelf and no true minimum.", "top_above_the_reactants_eV": {"rev-vdW-DF2": 0.99, "r²SCAN+rVV10": 1.01, "optB88-vdW": 1.02, "RPBE": 1.05, "range": "0.06 eV, 6% of their mean size (0.03 eV without RPBE)"}, "reaction_energy_eV": {"rev-vdW-DF2": -0.09, "r²SCAN+rVV10": -0.09, "optB88-vdW": -0.14, "RPBE": -0.22, "range": "0.13 eV, 96% of their mean size (0.05 eV without RPBE)", "signs": "agree"}, "rates": {"about": "By transition-state theory, at kT/h over the highest in free energy of the top and the two sides, with no tunnelling, diffusion or count of equivalent paths. Where two fragments meet, a constant is per site, and is to be multiplied by both coverages. The adsorbate's atoms vibrate harmonically on a rigid slab, with imaginary modes and those under 50 cm⁻¹ raised to that, which understates the entropy of what is loosely bound.", "°C": [200, 300, 400], "forward": {"rev-vdW-DF2_zero_point_change_to_the_top_eV": -0.1, "rev-vdW-DF2_prefactor_over_the_top_at_300_°C_per_s": "5.4e+12", "log10_rate_constant_per_s": {"rev-vdW-DF2": [3.2, 4.9, 6.1], "r²SCAN+rVV10": [3.0, 4.7, 5.9], "optB88-vdW": [3.0, 4.7, 5.9], "RPBE": [2.6, 4.4, 5.6], "range": [0.6, 0.5, 0.5], "range_without_RPBE": [0.2, 0.2, 0.2]}}, "backward": {"rev-vdW-DF2_zero_point_change_to_the_top_eV": -0.09, "rev-vdW-DF2_prefactor_over_the_top_at_300_°C_per_s": "2.1e+12", "log10_rate_constant_per_s": {"rev-vdW-DF2": [1.8, 3.6, 4.9], "r²SCAN+rVV10": [1.6, 3.5, 4.8], "optB88-vdW": [1.0, 3.0, 4.3], "RPBE": [-0.3, 1.9, 3.5], "range": [2.1, 1.7, 1.4], "range_without_RPBE": [0.8, 0.6, 0.6]}}}, "in_rev-vdW-DF2": {"apart": {"cyclo[C(O)CCHCHCHCH]*": "O to 1 Ir; C to 1 Ir (×5); C to 2 Ir", "O*": "O to 2 Ir", "OH*": "O to 2 Ir", "cyclo[C(O)CCCHCHCH]*": "O to 1 Ir; C to 1 Ir (×2); C to 2 Ir (×2)"}, "along_the_path": {"before": {"eV_against_the_top_on_the_structures_mesh": -0.97, "parting_C4–H5_Å": 1.09, "forming_H5–O12_Å": 2.18, "bonded": "O to 1 Ir; C to 1 Ir (×5); C to 2 Ir; O to 2 Ir"}, "top": {"eV_against_the_top_on_the_structures_mesh": 0.0, "parting_C4–H5_Å": 1.6, "forming_H5–O12_Å": 1.08, "bonded": "O to 1 Ir; C to 1 Ir (×5); C to 2 Ir; O to 2 Ir"}, "after": {"eV_against_the_top_on_the_structures_mesh": -0.01, "parting_C4–H5_Å": 1.78, "forming_H5–O12_Å": 1.03, "bonded": "O to 1 Ir; C to 1 Ir (×5); C to 2 Ir; O to 2 Ir"}}, "at_the_top": {"bonds_to_the_slab_Å": {"O1–Ir(s)": [2.06], "C2–Ir(s)": [2.32], "C3–Ir(s)": [2.0, 2.46], "C4–Ir(s)": [2.08], "C6–Ir(s)": [2.23], "C8–Ir(s)": [2.29], "C10–Ir(s)": [2.16], "O12–Ir(s)": [2.06, 2.06]}, "own_bonds_Å": {"O1–C2": 1.31, "C2–C3": 1.49, "C3–C4": 1.4, "C4–C6": 1.44, "C6–C8": 1.48, "C2–C10": 1.46, "C8–C10": 1.43}, "bader_charge_e": -1.16, "bader_charges_e": {"O1": -0.99, "C2": 0.64, "C3": -0.19, "C4": -0.25, "C6": -0.06, "C8": -0.07, "C10": -0.09, "O12": -0.92}, "work_function_eV": {"clean": 5.81, "with_it": 5.21}, "d_band_centre_of_the_bonded_atoms_when_clean_eV": -2.02, "largest_move_of_a_slab_atom_Å": 0.25, "wavenumbers_cm-1": "212i 99 161 194 291 324 341 371 408 444 459 486 509 521 570 654 723 818 847 869 903 926 967 1034 1103 1151 1185 1260 1295 1315 1353 1392 1677 3055 3066 3079", "structure_Å": "O1 0.00 0.00 2.15; C2 -0.65 -1.13 2.00; C3 -2.09 -1.15 1.64; C4 -2.88 -2.23 2.06; H5 -4.41 -1.77 1.97; C6 -2.24 -3.52 2.22; H7 -2.80 -4.37 2.63; C8 -0.77 -3.60 2.25; H9 -0.33 -4.51 2.64; C10 0.01 -2.40 2.29; H11 1.00 -2.37 2.77; O12 -5.38 -1.55 1.55; Ir(s) 0.09 -0.05 0.08; Ir(s) -2.76 -2.97 0.12; Ir(s) -2.69 -0.05 0.08; Ir(s) 0.08 -2.99 0.21; Ir(s) -5.49 -2.96 0.05; Ir(s) -5.43 -0.09 0.09"}}, "run_times": ["a search for a fragment's poses with the learned potential PET-MAD (91 atoms): 891 s on 16 vCPUs (Intel Xeon).", "a search for a step's saddles with the learned potential PET-MAD (92 atoms): 2,172 s on 16 vCPUs (Intel Xeon).", "rev-vdW-DF2 search for a saddle and its ends in our DFT code, with the learned potential PET-MAD choosing the steps, 2 runs (92 atoms): 505 to 1,384 s each on 16 vCPUs (AMD EPYC, Intel Xeon).", "rev-vdW-DF2 relaxation of a slab in our DFT code (80 atoms): 58 s on 16 vCPUs (Intel Xeon).", "rev-vdW-DF2 single point on a slab in our DFT code, with a search for lower electronic states, 3 runs (80 to 92 atoms): 29 to 641 s each on 16 vCPUs (AMD EPYC).", "r²SCAN+rVV10 single point on a slab in our DFT code, with a search for lower electronic states, 2 runs (80 to 92 atoms): 193 to 476 s each on 16 vCPUs (AMD EPYC).", "optB88-vdW single point on a slab in our DFT code, with a search for lower electronic states, 2 runs (80 to 92 atoms): 49 to 86 s each on 16 vCPUs (AMD EPYC).", "RPBE single point on a slab in our DFT code, with a search for lower electronic states, 2 runs (80 to 92 atoms): 56 to 68 s each on 16 vCPUs (AMD EPYC, Intel Xeon).", "searches for saddles and their ends with a learned potential, and not DFT (92 atoms): 17 s on one shared H100.", "rev-vdW-DF2 force constants of an adsorbate by finite differences in our DFT code, 2 runs (92 atoms): 870 to 949 s each on 16 vCPUs (AMD EPYC)."]}